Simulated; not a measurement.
{"formula": "NaCl", "space_group": "Fm-3m", "property": "the elastic constants, and the bulk, shear and Young's moduli", "method": {"name": "small strains, starting from the crystal as relaxed in BLYP", "program": "our DFT code", "run_in": "BLYP", "as_run": ["Our DFT code strained the relaxed crystal, in BLYP."], "in_general": "The cell is strained slightly along each independent direction, its atoms are relaxed, and the elastic constants are read from the stresses, in the ground state's own method and magnetic order. The moduli are Hill's means for a dense polycrystal at 0 K. They say how a perfect crystal gives at first, and nothing of when it yields or breaks. Our DFT code, VASP or ABINIT gives the forces and stresses, and our own scripts fit the constants to them. Outside our DFT code they also relax the atoms, and they correct VASP's stress for its cutoff."}, "notes": ["Our DFT code strained the relaxed crystal, in BLYP."], "values": {"bulk_modulus_in_GPa": 22, "shear_modulus_in_GPa": 13, "Young's_modulus_in_GPa": 33}, "structure": {"cell": {"a": 5.761}, "sites": [["Na", "4a", 0, 0, 0], ["Cl", "4b", 0.5, 0.5, 0.5]], "relaxed_in": "BLYP", "starting_structure": "a measured one from the Crystallography Open Database"}, "notes_on_the_results": {"notes": ["Elastic constants in GPa (atoms relaxed under strains of about 1%): C₁₁ = 41.4, C₁₂ = 12.2, C₄₄ = 12.7.", "A polycrystal, by Hill's mean: bulk modulus 21.9 GPa, shear modulus 13.4 GPa, Young's modulus 33.4 GPa, Poisson's ratio 0.25."]}, "run_times": {"this_calculation": ["Our DFT code, BLYP relaxation in a fixed cell for the elastic constants, 2 runs (2 atoms, 7×7×7 k-mesh, 1 step): 1 s each on 4 vCPUs (Intel Xeon)."]}}